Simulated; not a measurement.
{"formula": "KEuW2O8", "space_group": "C2/c", "property": "orbital make-up of the electronic states", "method": {"name": "r²SCAN, with Löwdin's projections of the states", "program": "our DFT code", "known_error": "In our tests on 61 crystals, our DFT code and VASP agreed within 0.05 eV on a centre and 1 point on a share nine times in ten, but another choice of orbitals often changes a share by 10 to 60% of itself, and typically moves a centre by 0.1 eV, or by 0.3 for an early metal's d and 0.7 for a metal's p."}, "notes": ["Our DFT code projects the states on free atoms' orbitals, made orthogonal by Löwdin's method, and our own script averages over energy, so counts and shares are approximate.", "A shell's centre is the mean energy of the middle 80% of its filled states, over all its element's atoms, and its marks are the means around their 10% and 90% points. Its count includes its share of the bonds, so a formally empty shell has one too.", "What a shell has below the lowest energy that is counted, as in the 2s bands of N, O and F, is left out, so its count can be short.", "Energies are from the valence-band top, and states are counted down to −12 eV, or −17 for K 3p. A shell may have gaps between its marks, so its centre is a mean and needn't be a level. Weight in a distant band can pull a mark far out, and the centre too.", "The shares of the highest filled and the lowest empty state are means over any states that are degenerate with them. Those within 0.3 eV can differ, since a flatter band nearby can outweigh that state.", "The rest of the states lies in shells that aren't named, such as most elements' outer s, or in no orbital, as between the atoms. Most metals' empty p shells aren't projected on, so their neighbours' counts and shares take in part of that weight.", "The d shell of Eu is wide enough to take in part of the neighbours' states, so its weight in the filled states can be too high.", "These states are calculated without spin–orbit coupling, which would split Eu 4f and W 5d.", "The remaining notes are on the crystal's structure and ground state.", "r²SCAN puts Eu's filled 4f levels too high, which narrows the gap of a compound of divalent Eu or closes it, and its volume can be 5% too small. It also binds trivalent Eu too weakly, by about 0.6 eV for each Eu atom beyond its usual error, in our test against measurement.", "Beside the open 4f shell of trivalent Ce, Eu or Yb, the gap in r²SCAN usually opens at the 4f levels, and was 4 to 8 times too narrow in our tests on five oxides.", "r²SCAN can choose the wrong magnetic order, or give one to a crystal that really has none."], "caution": "The crystal's structure or ground state is in some doubt; see the notes after the results.", "values": {"filled_shells": {"K 3p": {"electrons_per_atom": 6.0, "centre_eV": -11.31, "lower_mark_eV": -11.3, "upper_mark_eV": -11.3}, "Eu 5d": {"electrons_per_atom": 1.1, "centre_eV": -2.91, "lower_mark_eV": -5.0, "upper_mark_eV": -0.9}, "Eu 4f": {"electrons_per_atom": 6.1, "centre_eV": -0.82, "lower_mark_eV": -1.7, "upper_mark_eV": -0.2}, "W 5d": {"electrons_per_atom": 3.1, "centre_eV": -3.99, "lower_mark_eV": -5.1, "upper_mark_eV": -2.2}, "O 2p": {"electrons_per_atom": 4.8, "centre_eV": -2.25, "lower_mark_eV": -4.7, "upper_mark_eV": -0.6}}, "shares_within_0.3_eV_of_the_valence_band_top_percent": {"Eu 4f": 59, "O 2p": 38, "W 5d": 1, "the rest": 2}, "shares_within_0.3_eV_of_the_conduction_band_bottom_percent": {"Eu 4f": 89, "O 2p": 9, "W 5d": 1, "Eu 5d": 1, "the rest": 1}, "shares_of_the_highest_filled_state_percent": {"O 2p": 56, "Eu 4f": 42, "the rest": 1}, "shares_of_the_lowest_empty_state_percent": {"Eu 4f": 91, "O 2p": 6, "W 5d": 1, "Eu 5d": 1, "the rest": 1}}, "structure": {"cell": {"a": 10.771, "b": 10.515, "c": 7.597, "beta": 130.9}, "sites": [["K", "4e", 0, 0.202, 0.25], ["Eu", "4e", 0, 0.7727, 0.25], ["W", "8f", 0.1952, 0.5007, 0.7352], ["O", "8f", 0.0235, 0.3933, 0.9725], ["O", "8f", 0.1289, 0.0805, 0.6877], ["O", "8f", 0.19, 0.4271, 0.4425], ["O", "8f", 0.2266, 0.1559, 0.131]], "relaxed_in": "r²SCAN", "starting_structure": "a calculated one from the Materials Project"}, "ground_state": {"method": "r²SCAN", "program": "our DFT code", "energy_above_hull_meV_per_atom": 0, "magnetic_order": "antiferromagnetic"}, "notes_on_the_results": {"notes": ["The highest energy at which K 3p holds most of the states is −11.26 eV, and the next band begins 5.70 eV above that.", "The remaining notes are on the crystal's structure and ground state.", "Its Eu has a moment of about 6 μB, which marks it as trivalent, or nearly so. The real trivalent ion has no moment in its ground state, since its orbital moment, which is left out here, cancels its spin. r²SCAN also puts its one empty majority-spin 4f level at or just above the Fermi level, which closes any real gap or makes it far too narrow.", "In its magnetic order, a distortion strains the crystal by up to 0.7% and shifts atoms by up to 0.06 Å, which is averaged out in the structure that is given."]}, "run_times": {"this_property": ["Our DFT code, r²SCAN single point with density of states (48 atoms, 75 k-points, 360-point k-mesh for the density of states, spin-polarised): 7.8 min on 16 vCPUs (AMD EPYC)."]}}